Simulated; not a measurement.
{"formula": "KGaH4", "space_group": "Pnma", "property": "point defect", "of": {"defect": "interstitial H"}, "method": {"name": "r²SCAN supercell at one k-point, searched from several starting structures in PBEsol, corrected for its size, and set against HSE06's band edges", "program": "VASP 6.6.1, with our DFT code for the band edges and the permittivity, and pydefect 0.10.1 for the correction"}, "notes": ["Charges from +1 to −1 were calculated, in a supercell of 96 atoms whose images lie 11.5 Å apart. There, at one mean-value k-point, away from Γ, VASP relaxed twelve defect structures with PBEsol, and then, with r²SCAN, the best at each charge that the defect held. A relaxation stops, often at its first step in the second functional, once it is predicted to gain under 4 meV more in the first or 8 meV in the second, and that gain is counted. One that runs out of steps may have up to 50 meV left. The size correction (after Kumagai and Oba) uses a static permittivity of 6.0 to 8.2 by axis.", "The remaining notes are on the crystal's structure and ground state.", "The gap in r²SCAN is typically 20 to 30% too narrow, by our tests."], "caution": "Some of these results are doubtful; see the notes after them.", "structure": {"cell": {"a": 8.944, "b": 5.511, "c": 7.213}, "sites": [["K", "4c", 0.1793, 0.25, 0.1651], ["Ga", "4c", 0.0668, 0.25, 0.6905], ["H", "4c", 0.1998, 0.25, 0.546], ["H", "4c", 0.4078, 0.25, 0.904], ["H", "8d", 0.0835, 0.0175, 0.8198]], "relaxed_in": "r²SCAN", "starting_structure": "a measured one, of the deuterated compound, from the Crystallography Open Database"}, "values": {"host_band_gap_eV": 6.24, "stable_charges": [1, 0, -1], "transition_levels": [{"charges": "+1/0", "above_valence_band_eV": 3.52, "below_conduction_band_eV": 2.72, "kind": "electron localised at the defect"}, {"charges": "0/-1", "above_valence_band_eV": null, "below_conduction_band_eV": null}], "formation_energy_with_fermi_level_at_valence_band_top_eV": {"+1": -2.37, "0": 1.15, "-1": 5.68}, "formation_energy_with_fermi_level_in_mid_gap_eV": 0.75, "growth_for_these_energies": {"chemical_potentials_from_elements_at_0_K_eV": {"H": -0.15}, "in_equilibrium_with": ["solid KGaH₂ (structure by analogy)"]}, "unpaired_electrons": {"+1": 0, "0": 1, "-1": 0}}, "ground_state": {"method": "r²SCAN", "program": "our DFT code", "energy_above_hull_meV_per_atom": 0, "magnetic_order": "none"}, "notes_on_the_results": {"notes": ["Aligned by the mean electrostatic potential, HSE06's valence-band top lies 0.43 eV below r²SCAN's, and its conduction-band bottom 0.26 eV above r²SCAN's, whose gap is 5.54 eV with the supercell's settings. Unless it is said below, a deep level stays put while those edges move, so its depth changes by that edge's shift.", "At the level (+1/0) the electron is localised on a single Ga (one with 4 H neighbours). Its energy is taken from the orbital that it fills, in the distorted cell with that orbital empty, since r²SCAN would spread it out, and moves with the conduction-band bottom from r²SCAN to HSE06. The level (0/−1) isn't settled, since if the localised electron comes out too deep, it comes out too near the conduction band. The crossing (+1/−1) doesn't depend on that, and lies 4.02 eV above the valence-band top.", "At a charge of −1, it has 1 Ga at 1.81 Å and 2 K at 2.69 Å, and one H atom has moved 1.3 Å away from it. At a charge of +1, it has 1 H at 0.79 Å, and one Ga atom has moved 1.0 Å away from it. At a charge of 0 the defect has the localised electron. 61% of its orbital is on one Ga. The Ga's 4 bonds to H, of 1.56 to 1.74 Å, lengthen by between 0.02 and 1.53 Å. The Ga moves 0.36 Å relative to those neighbours.", "By these energies the crystal can't form from H₂ at 1000 K and 1 bar (−0.71 eV for H), so the growth that needs the least of that gas is taken, whether or not it is the best. From H₂ gas at 1000 K and 1 bar, whatever else that would form, H⁺ costs −1.81 eV with the Fermi level at the valence-band top.", "These further numbers aren't settled. The distortion that traps the electron costs 2.11 eV, so that its light would peak at 1.41 eV.", "By this method an electron also traps itself in the perfect crystal, by 0.67 eV, so no more than the rest of its depth binds it to the defect.", "These numbers aren't settled, and are only for information. Counted from the valence-band top, the runs put the level (0/−1) at 4.53 eV.", "With the Fermi level less than 2.37 eV above the valence-band top, or less than 0.56 eV below the conduction-band bottom, its energy is below zero, so it would form until it had pushed the Fermi level back.", "The charge 0 may not be stable, since its electron moves with a band edge that may lie far beyond HSE06's. Only its likeliest places were calculated, so a lower one may have been missed. Only the nearest neighbours are listed, so longer bonds may be left out. HSE06 often makes so wide a gap too narrow, by a few tenths of an eV or, in the widest, by over 2 eV, so levels may lie further from one edge or both than is given, and one just inside the true gap may be missed. The edges' error also passes into the formation energies of charged states, and of those with a shallow or localised carrier.", "The remaining notes are on the crystal's structure and ground state.", "An estimate puts this formula's other structure higher. It rests on a stored DFT result in ABINIT's r²SCAN, shifted by a fit to the scale of our DFT code's r²SCAN. Only the shift depends on a structure that a learned potential relaxed."], "on_the_method": {"known_error": "This sort of defect wasn't checked systematically, but donors' levels deeper than 0.1 eV were 0.4 eV from measured ones on average, and anion vacancies' 0.6 eV; formation energies were 0.5 eV off for Schottky and Frenkel pairs, nearly all in halides, and a like calculation of neutral oxygen vacancies was 0.8 eV off."}}, "run_times": {"this_property": ["Our DFT code, r²SCAN single point (24 atoms, 36 k-points): 10 s on 4 vCPUs (AMD EPYC).", "Our DFT code, HSE06 single point with band energies (24 atoms, 16 k-points, bands at 5 k-points): 77 s on 16 vCPUs (AMD EPYC).", "Our DFT code, r²SCAN single point with band energies (24 atoms, 64 k-points, bands at 4 k-points): 13 s on 4 vCPUs (AMD EPYC).", "Our DFT code, r²SCAN DFPT Γ-point phonons, permittivity and Born charges with their ground state (24 atoms, 36 k-points, further k-points of its own for the field's response): 31 s on 16 vCPUs (AMD EPYC).", "pydefect, finite-size charge corrections, 19 runs: 2 to 3 s each on 4 vCPUs, summing to 43 s.", "Its runs, timed or not, include those on the perfect crystal, and any on an element, but not those behind its hull of competing phases."]}}